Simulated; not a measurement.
{"formula": "Pu2OCl3", "space_group": "C2/m", "property": "band gap", "method": {"name": "HSE06, without phonons or spin–orbit coupling", "program": "dft", "known_error": "We have no test on such magnets, and in our tests on four magnetic dioxides of actinides HSE06 missed the measured gap by 0.3 eV on average."}, "notes": ["Whether the gap is direct is judged in the zone of the magnetic cell, which is twice as large as the crystal's primitive cell and folds its bands.", "HSE06 with spin–orbit coupling isn't set up here for magnets.", "Spin–orbit coupling, which is left out, splits a partly filled f shell, and may change this gap markedly.", "The remaining notes are on the crystal's structure and ground state.", "A partly filled 5f shell has several states in r²SCAN, and a calculation can end in one that is up to 0.1 eV per atom above the lowest, with another gap and another ranking of the magnetic orders. In our tests, r²SCAN's volumes for metals with moments on plutonium ran from 6% too small to 10% too large.", "The ground state's moments on plutonium are the spins alone, without the orbital moments that spin–orbit coupling brings. The real moments on plutonium, and their order, may be quite different, and in many such metals they vanish.", "DFT can miss strong correlation in the 5f bands of plutonium, so the real states at the Fermi level may be quite different.", "Without a U, r²SCAN can turn an insulating oxide or halide with moments into a metal.", "r²SCAN can give a metal moments that are too large, or that the real one lacks, and can choose the wrong order."], "caution": "Some of these results are doubtful; see the notes after them.", "values": {"band_gap_eV": 0.13, "gap_type": "direct", "least_direct_gap_eV": 0.13, "band_gap_with_spin_orbit_eV": null}, "structure": {"cell": {"a": 15.737, "b": 4.034, "c": 10.455, "beta": 117.63}, "sites": [["Pu", "4i", 0.0925, 0, 0.4479], ["Pu", "4i", 0.3659, 0, 0.2054], ["O", "4i", 0.0778, 0, 0.6578], ["Cl", "4i", 0.1612, 0, 0.0073], ["Cl", "4i", 0.2696, 0, 0.3826], ["Cl", "4i", 0.4465, 0, 0.7654]], "relaxed_in": "r²SCAN", "starting_structure": "a calculated one from the Alexandria database"}, "ground_state": {"method": "r²SCAN", "program": "dft", "energy_above_hull_meV_per_atom": 7, "band_gap_eV": 0.0, "band_gap_with_spin_orbit_eV": 0.0, "magnetic_order": "antiferromagnetic"}, "notes_on_the_results": {"notes": ["HSE06's state is the lower of two that were found with the d or f orbitals filled differently, by 9 meV per atom.", "The remaining notes are on the crystal's structure and ground state.", "Spin–orbit coupling takes the ground state's density of states at the Fermi level from 0.74 to 0.43 per eV per atom. So large a change may come from a sharp peak, and is then unreliable."]}, "run_times": {"this_property": ["HSE06 single point with band energies, 3 runs (24 atoms, 24 k-points, spin-polarised): from 65 min (bands at 7 k-points) to 1.8 h (bands at 14 k-points) on 32 vCPUs (Intel Xeon), summing to 4.4 h.", "PBEsol+U single point, with its SCF unconverged (24 atoms, 12 k-points, spin-polarised): 2.4 min on 4 vCPUs (Intel Xeon).", "PBEsol+U single point, 2 runs (24 atoms, 12 k-points, spin-polarised): 70 s to 14 min each on 4 vCPUs (Intel Xeon).", "PBEsol+U search for the lowest filling of the orbitals (24 atoms, 12 k-points, spin-polarised, light settings): 9.0 min on 16 vCPUs (Intel Xeon).", "Together these used 143 vCPU-hours."]}}